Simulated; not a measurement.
{"formula": "SiC", "space_group": "F-43m", "property": "shifts of the vibrations at Γ with pressure", "method": {"name": "harmonic modes at Γ, from force constants by perturbation theory in r²SCAN, in cells with 2% less and more volume, with the shape and atoms relaxed", "program": "The DFT code, with our own scripts for the modes and their slopes", "known_error": "In our tests on 14 insulators without moments, half of 62 measured slopes, all under 10 cm⁻¹ per GPa, were met within 0.4, and nine in ten within 1.1."}, "notes": ["A Grüneisen parameter is −d ln ν/d ln V, and a slope is that times the frequency over the bulk modulus, both at zero pressure and 0 K.", "Polar modes are taken at their transverse frequencies.", "In our tests, two codes' Grüneisen parameters differed by up to 0.15 for lines above 170 cm⁻¹, and mostly by up to 0.4 for those from 90 to 150, and none under 90 was compared.", "The remaining notes are on the crystal's structure and ground state.", "The gap in r²SCAN is typically 20 to 30% too narrow, by our tests."], "caution": "The crystal's structure or ground state is in some doubt; see the notes after the results.", "values": {"highest_mode_slope_cm-1_per_GPa": 4.0, "highest_mode_gruneisen_parameter": 1.13, "least_gruneisen_parameter_of_modes_from_50_cm-1": 1.13, "modes": [{"frequency_cm-1": 799, "symmetry": "T2", "allowed_in": "Raman and infrared", "gruneisen_parameter": 1.13, "slope_cm-1_per_GPa": 4.0, "kinetic_energy_and_motion": "C 70%, Si 30%"}], "bulk_modulus_GPa": 227}, "measured": ["The measured highest Raman-active phonon that isn't an LO mode is 795 cm⁻¹, by Raman spectroscopy, on a single crystal (Cheng et al., Nature Communications, 2022).", "A measured frequency includes anharmonicity, which a harmonic one leaves out, and a mode that the measurement doesn't see can lie higher.", "Measured: bulk modulus 227 GPa (3C, Raman).", "Measured: bulk modulus 221 GPa (zinc-blende (B3, 3C), powder, 300 K, in situ synchrotron XRD).", "Measured: bulk modulus 210 GPa (cubic, 293 K, polycrystal average from single-crystal data)."], "structure": {"cell": {"a": 4.356}, "sites": [["Si", "4a", 0, 0, 0], ["C", "4c", 0.25, 0.25, 0.25]], "relaxed_in": "r²SCAN", "starting_structure": "a measured one from the Crystallography Open Database"}, "ground_state": {"method": "r²SCAN", "program": "dft", "energy_above_hull_meV_per_atom": 0, "magnetic_order": "none"}, "notes_on_the_results": {"notes": ["This crystal's measured slopes, matched by symmetry and frequency, are as quoted by Lei et al. (PMC6062540). A measured slope is often that of a straight line over several GPa, which can differ much from the slope at zero pressure, and from one experiment to another.", "A separate calculation of its harmonic spectrum, by frozen waves, found no imaginary mode at its own wavevectors.", "The remaining notes are on the crystal's structure and ground state.", "One structure of this formula that might lie lower, SiC (space group R3m, with 98 atoms in its primitive cell), went uncalculated, so the energy above the hull may be too low."]}, "run_times": {"this_property": ["r²SCAN relaxation in a fixed cell, 3 runs (2 atoms, 12×12×12 k-mesh, 1 step): 2 s each on 4 vCPUs, summing to 6 s.", "r²SCAN DFPT Γ-point phonons with their ground state, 3 runs (2 atoms, 432 k-points): 2 to 4 s each on 4 vCPUs (AMD EPYC), summing to 10 s.", "Together these used 64 vCPU-seconds."]}}